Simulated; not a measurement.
{"material": "amorphous Ta₆₅La₃₅ oxide", "nominal_atomic_percent": {"La": 11.11, "O": 68.25, "Ta": 20.63}, "how_its_cells_were_made": "The learned potential PET-MAD-S 1.6 cooled 6 melts of about 101 atoms (starting temperature 4000 to 4500 K) at 88 to 99 K/ps, with its pressure corrected to DFT's, to 45% of their starting temperature, and then to 300 K in a few ps. VASP, in r²SCAN+rVV10 without spin, then relaxed each glass's atoms and volume at 0 K. Springs kept the hot anions from pairing. So fast a quench leaves more disorder than a real glass has, and the composition may really crystallise or unmix.", "cell": "Number 4 of 6. One cell's values scatter about the glass's.", "atoms_in_the_cell": {"La": 12, "O": 68, "Ta": 20}, "structure": {"method": "A learned potential's quench, last relaxed in r²SCAN+rVV10 by our DFT code.", "cubic_cell_side_angstrom": 11.349, "positions_angstrom": {"La": [[0.7, 8.76, 7.85], [0.85, 3.82, 10.71], [4.32, 9.74, 9.92], [10.29, 0.25, 5.33], [4.97, 9.29, 2.3], [6.71, 1.48, 6.1], [6.06, 5.08, 7.74], [2.91, 10.88, 5.53], [10.07, 0.32, 10.74], [8.11, 7.96, 4.48], [6.72, 4.1, 3.21], [1.38, 4.54, 3.41]], "O": [[4.01, 1.82, 1.08], [4.37, 3.53, 2.84], [9.09, 7.62, 1.98], [1.71, 3.62, 5.72], [11.13, 5.16, 1.25], [10.6, 8.96, 11.31], [2.21, 1.95, 3.12], [5.33, 10.82, 6.08], [4.11, 0.61, 9.85], [8.16, 3.14, 4.9], [1.68, 3.03, 8.45], [3.58, 11.09, 3.23], [11.03, 1.96, 6.99], [10.57, 1.28, 3.1], [5.02, 7.04, 6.45], [8.17, 0.29, 4.42], [8.24, 3.72, 7.49], [5.94, 4.27, 0.8], [7.86, 7.04, 11.18], [4.12, 5.54, 11.0], [10.6, 4.15, 8.82], [3.4, 8.71, 0.55], [7.73, 6.04, 6.35], [1.62, 8.46, 5.37], [3.4, 6.99, 2.82], [8.58, 1.69, 9.39], [7.34, 4.57, 9.91], [3.28, 5.33, 4.83], [6.52, 9.33, 0.31], [3.81, 3.96, 7.48], [11.31, 6.7, 3.62], [5.75, 0.17, 1.89], [5.59, 4.06, 5.5], [0.33, 2.34, 1.23], [0.87, 10.75, 3.85], [1.21, 8.7, 2.22], [6.2, 9.48, 8.47], [1.27, 5.89, 7.81], [8.62, 4.56, 1.76], [2.71, 0.97, 7.62], [8.52, 9.71, 9.93], [3.62, 9.28, 7.6], [7.27, 8.81, 6.42], [5.36, 7.08, 1.04], [0.52, 1.55, 9.98], [0.86, 10.85, 6.67], [6.19, 1.71, 3.64], [4.44, 8.79, 4.75], [5.74, 6.72, 9.41], [9.76, 3.21, 11.17], [4.0, 1.82, 5.07], [8.47, 11.23, 7.14], [1.79, 9.37, 9.89], [8.72, 10.59, 1.33], [10.65, 4.86, 6.1], [7.1, 9.62, 3.14], [8.77, 5.71, 4.07], [8.36, 1.84, 1.9], [9.72, 8.58, 7.59], [1.57, 7.05, 0.12], [0.99, 10.96, 0.92], [10.99, 10.88, 8.79], [2.56, 4.74, 1.33], [5.5, 2.24, 8.09], [10.17, 9.19, 4.58], [3.43, 3.19, 10.39], [10.52, 3.93, 3.36], [6.01, 6.54, 3.79]], "Ta": [[0.93, 0.76, 2.45], [6.28, 6.02, 11.01], [3.73, 3.61, 5.69], [4.42, 6.86, 4.6], [7.51, 0.15, 2.67], [0.76, 1.0, 8.13], [1.07, 8.98, 0.27], [9.89, 2.96, 1.83], [5.31, 9.06, 6.77], [8.23, 9.61, 7.96], [3.79, 2.09, 8.82], [8.85, 3.46, 9.41], [4.38, 1.42, 2.92], [0.48, 8.58, 3.94], [9.86, 5.94, 2.39], [4.13, 3.71, 0.81], [3.31, 6.76, 0.9], [8.83, 4.64, 5.82], [8.28, 8.9, 0.32], [0.69, 4.27, 7.32]]}}, "density": {"method": "The volume that VASP's r²SCAN+rVV10 gave after the learned potential's quench.", "known_error": "It was 4% from the measured density (root mean square) in 45 oxide glasses and dense films.", "g_per_cm3": 7.24}, "thermal_conductivity": {"method": "Calculated by the harmonic theory of Allen and Feldman, in r²SCAN+rVV10 without spin, by our plane-wave PAW DFT code. That relaxed the cell's atoms again at its volume, to 0.003 eV/Å, and found its force constants by perturbation theory, at 500 eV and Γ. They were interpolated to 4×4×4 wavevectors, with the long-ranged forces of the Born charges. A mode's diffusivity sums its couplings to the others by the heat flux, and we gave that sum's delta function a Gaussian's standard deviation of 1 meV, which is four spacings of the lower half of the modes. The modes have Bose–Einstein statistics, and the structure is frozen at every temperature. Anharmonicity, the long free paths of sound waves, any electrons' heat and a film's interfaces are left out.", "known_error": "It usually reads low, and it failed its check on films. For about 55 bulk oxide glasses at room temperature, it gave a median 0.8 of the measured value, and 0.65 to 1.1 for eight in ten. About a quarter of those were measured as diffusivities, which we multiplied by our own heat capacities. For 19 oxide and nitride films the median was 0.8 too, but that range was 0.5 to 1.6, and it predicted the changes between one laboratory's films no better than assuming none. In–Zn and In–Ga–Zn oxides read 0.45 to 0.75, and no oxide of Hf or Zr could be checked. Other temperatures are nearly unchecked, and the cold values can be much lower still, as Si₃N₄'s was at 100 K.", "at_300_k_w_per_m_k": 0.679, "along_x_y_and_z_at_300_k_w_per_m_k": [0.661, 0.661, 0.715], "by_temperature_w_per_m_k": {"100 K": 0.362, "150 K": 0.484, "200 K": 0.572, "250 K": 0.634, "300 K": 0.679, "400 K": 0.735, "500 K": 0.766, "600 K": 0.785}}, "dielectric_response": {"method": "Perturbation theory in r²SCAN+rVV10 by our DFT code, on a shifted 2×2×2 mesh, with the ions' part from the harmonic modes at Γ. One soft mode can dominate that part in a cell.", "known_error": "These weren't themselves checked against measurements. In 356 oxide cells both constants were a median 2% above those of a method in VASP, whose static constant erred by about 25% against measured oxides. That one was 1.6 to 1.8 times too high for five of nine films with much La or Zr, and only 0.4 to 0.6 of the four highest measured constants, those of Nb₂O₅, SrTa₂O₆, LaLuO₃ and a bismuth borate.", "electronic_dielectric_constant": 4.14, "static_dielectric_constant": 20.8, "mean_born_charges_e": {"La": 4.3, "O": -2.4, "Ta": 5.57}}, "run_times": ["r²SCAN+rVV10 relaxation, perturbation theory with a field and Allen–Feldman sums in our DFT code (100 atoms): 732 s on 16 vCPUs (AMD EPYC)."]}